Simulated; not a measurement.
{"series": "Defects on C's site in 4H-SiC, at a charge of −1, as scatterers of heat", "what_changes": "the guest", "about": "These values are gathered from the members' own records, and the series may have further members that aren't given here. A pair of members is compared in the methods that have both. The methods disagree on it if two put it in opposite orders, each by more than any stated margin, and it's otherwise too close to tell if one is within that margin. Signs are counted likewise. A percentage is null where the mean size is within the margin. Agreement between methods doesn't show that they're right.", "quantities": [{"quantity": "the thermal resistivity that 1e20 defects per cm³ add at 300 K, in m K/kW", "methods_and_checks": ["Each value is from VASP's force constants in that method, our T-matrix for one defect, and phono3py's Boltzmann equation, with our own sum over the three lowest branches. HSE06 and PBEsol take part of their force constants from r²SCAN, so the three aren't independent. Scattering by free carriers is left out, and for dopants that give them the measured added resistivity is typically four times r²SCAN's. For other impurities r²SCAN's is typically off by a factor of 1.6, either way. Both missed our pass mark of 1.5. Defects nearly always lower the conductivity, so the tally of signs says little here."], "members": [{"member": "H", "note": "It's rough in every method, for a reason that its own record gives. It's at 2a (0, 0, 0.1874). In r²SCAN the guest has moved 1.0 Å off the site of the C that it replaces, so it isn't a plain substitution.", "r²SCAN": 8.05, "HSE06": 8.91, "PBEsol": 8.13}, {"member": "Li", "note": "It's at 2a (0, 0, 0.1874). In r²SCAN the guest has moved 1.5 Å off the site of the C that it replaces, so it isn't a plain substitution, and is more like an interstitial beside a vacancy.", "r²SCAN": 2.92, "HSE06": 2.87, "PBEsol": 3.38}, {"member": "B", "note": "It's at 2a (0, 0, 0.1874).", "r²SCAN": 0.195, "HSE06": 0.204, "PBEsol": 0.237}, {"member": "F", "note": "It's at 2b (0.3333, 0.6667, 0.4381). In r²SCAN the guest has moved 0.8 Å off the site of the C that it replaces, so it isn't a plain substitution.", "r²SCAN": 4.09, "HSE06": 4.01, "PBEsol": 4.79}, {"member": "Al", "note": "It's at 2b (0.3333, 0.6667, 0.4381).", "r²SCAN": 2.72, "HSE06": 2.76, "PBEsol": 3.31}, {"member": "Cl", "note": "It's at 2b (0.3333, 0.6667, 0.4381).", "r²SCAN": 2.54, "HSE06": 2.5, "PBEsol": 3.2}, {"member": "Ca", "note": "It's rough in r²SCAN, for a reason that its own record gives. It's at 2b (0.3333, 0.6667, 0.4381). In r²SCAN the guest has moved 0.9 Å off the site of the C that it replaces, so it isn't a plain substitution.", "r²SCAN": 4.86}, {"member": "Co", "note": "It's at 2a (0, 0, 0.1874). In r²SCAN the guest has moved 1.6 Å off the site of the C that it replaces, so it isn't a plain substitution, and is more like an interstitial beside a vacancy.", "r²SCAN": 4.94, "HSE06": 4.8, "PBEsol": 5.66}, {"member": "Zn", "note": "It's rough in every method, for a reason that its own record gives. It's at 2b (0.3333, 0.6667, 0.4381).", "r²SCAN": 6.72, "HSE06": 8.28, "PBEsol": 7.42}, {"member": "Ga", "note": "It's at 2b (0.3333, 0.6667, 0.4381).", "r²SCAN": 3.68, "HSE06": 3.7, "PBEsol": 4.13}, {"member": "Rh", "note": "It's at 2a (0, 0, 0.1874). In r²SCAN the guest has moved 0.6 Å off the site of the C that it replaces, so it isn't a plain substitution.", "r²SCAN": 5.16, "HSE06": 5.1, "PBEsol": 5.59}, {"member": "In", "note": "It's at 2b (0.3333, 0.6667, 0.4381).", "r²SCAN": 5.31, "HSE06": 5.28, "PBEsol": 5.64}, {"member": "La", "note": "It's at 2b (0.3333, 0.6667, 0.4381). In r²SCAN the guest has moved 0.7 Å off the site of the C that it replaces, so it isn't a plain substitution.", "r²SCAN": 7.24, "HSE06": 7.12, "PBEsol": 7.85}, {"member": "Ir", "note": "It's at 2a (0, 0, 0.1874). In r²SCAN the guest has moved 0.6 Å off the site of the C that it replaces, so it isn't a plain substitution.", "r²SCAN": 7.28, "HSE06": 7.22, "PBEsol": 7.72}], "agreement": {"all methods": {"on_each_member's_sign": {"agree": 13, "disagree": 0}, "on_each_pair's_order": {"agree": 73, "disagree": 5}}, "HSE06 against r²SCAN": {"on_each_member's_sign": {"agree": 13, "disagree": 0}, "on_each_pair's_order": {"agree": 76, "disagree": 2}, "mean_difference": 0.147, "mean_absolute_difference_as_percent_of_the_mean_size": 5.0, "mean_absolute_difference_in_changes_between_members_as_percent_of_their_mean_size": 15.3}, "PBEsol against r²SCAN": {"on_each_member's_sign": {"agree": 13, "disagree": 0}, "on_each_pair's_order": {"agree": 75, "disagree": 3}, "mean_difference": 0.478, "mean_absolute_difference_as_percent_of_the_mean_size": 10.2, "mean_absolute_difference_in_changes_between_members_as_percent_of_their_mean_size": 9.4}}}, {"quantity": "the fall in the conductivity, as a mean over directions, at 300 K with 1e20 defects per cm³, in per cent", "methods_and_checks": ["Each value is from VASP's force constants in that method, our T-matrix for one defect, and phono3py's Boltzmann equation, with our own sum over the three lowest branches. HSE06 and PBEsol take part of their force constants from r²SCAN, so the three aren't independent. Scattering by free carriers is left out, and for dopants that give them the measured added resistivity is typically four times r²SCAN's. For other impurities r²SCAN's is typically off by a factor of 1.6, either way. Both missed our pass mark of 1.5. Defects nearly always lower the conductivity, so the tally of signs says little here."], "members": [{"member": "H", "note": "It's rough in every method, for a reason that its own record gives. It's at 2a (0, 0, 0.1874). In r²SCAN the guest has moved 1.0 Å off the site of the C that it replaces, so it isn't a plain substitution.", "r²SCAN": 76.8, "HSE06": 80.2, "PBEsol": 77.1}, {"member": "Li", "note": "It's at 2a (0, 0, 0.1874). In r²SCAN the guest has moved 1.5 Å off the site of the C that it replaces, so it isn't a plain substitution, and is more like an interstitial beside a vacancy.", "r²SCAN": 54.6, "HSE06": 56.5, "PBEsol": 58.4}, {"member": "B", "note": "It's at 2a (0, 0, 0.1874).", "r²SCAN": 7.4, "HSE06": 8.5, "PBEsol": 8.9}, {"member": "F", "note": "It's at 2b (0.3333, 0.6667, 0.4381). In r²SCAN the guest has moved 0.8 Å off the site of the C that it replaces, so it isn't a plain substitution.", "r²SCAN": 62.7, "HSE06": 64.5, "PBEsol": 66.5}, {"member": "Al", "note": "It's at 2b (0.3333, 0.6667, 0.4381).", "r²SCAN": 52.8, "HSE06": 55.6, "PBEsol": 57.8}, {"member": "Cl", "note": "It's at 2b (0.3333, 0.6667, 0.4381).", "r²SCAN": 51.1, "HSE06": 53.2, "PBEsol": 57.0}, {"member": "Ca", "note": "It's rough in r²SCAN, for a reason that its own record gives. It's at 2b (0.3333, 0.6667, 0.4381). In r²SCAN the guest has moved 0.9 Å off the site of the C that it replaces, so it isn't a plain substitution.", "r²SCAN": 66.7}, {"member": "Co", "note": "It's at 2a (0, 0, 0.1874). In r²SCAN the guest has moved 1.6 Å off the site of the C that it replaces, so it isn't a plain substitution, and is more like an interstitial beside a vacancy.", "r²SCAN": 67.0, "HSE06": 68.5, "PBEsol": 70.1}, {"member": "Zn", "note": "It's rough in every method, for a reason that its own record gives. It's at 2b (0.3333, 0.6667, 0.4381).", "r²SCAN": 73.5, "HSE06": 79.0, "PBEsol": 75.5}, {"member": "Ga", "note": "It's at 2b (0.3333, 0.6667, 0.4381).", "r²SCAN": 60.3, "HSE06": 62.7, "PBEsol": 63.2}, {"member": "Rh", "note": "It's at 2a (0, 0, 0.1874). In r²SCAN the guest has moved 0.6 Å off the site of the C that it replaces, so it isn't a plain substitution.", "r²SCAN": 68.0, "HSE06": 69.8, "PBEsol": 69.9}, {"member": "In", "note": "It's at 2b (0.3333, 0.6667, 0.4381).", "r²SCAN": 68.6, "HSE06": 70.5, "PBEsol": 70.0}, {"member": "La", "note": "It's at 2b (0.3333, 0.6667, 0.4381). In r²SCAN the guest has moved 0.7 Å off the site of the C that it replaces, so it isn't a plain substitution.", "r²SCAN": 74.9, "HSE06": 76.4, "PBEsol": 76.5}, {"member": "Ir", "note": "It's at 2a (0, 0, 0.1874). In r²SCAN the guest has moved 0.6 Å off the site of the C that it replaces, so it isn't a plain substitution.", "r²SCAN": 75.0, "HSE06": 76.6, "PBEsol": 76.2}], "agreement": {"margin": 1.0, "all methods": {"on_each_member's_sign": {"agree": 13, "disagree": 0}, "on_each_pair's_order": {"agree": 68, "disagree": 2, "too_close_to_tell": 8}}, "HSE06 against r²SCAN": {"on_each_member's_sign": {"agree": 13, "disagree": 0}, "on_each_pair's_order": {"agree": 72, "disagree": 2, "too_close_to_tell": 4}, "mean_difference": 2.25, "mean_absolute_difference_as_percent_of_the_mean_size": 3.7, "mean_absolute_difference_in_changes_between_members_as_percent_of_their_mean_size": 6.3}, "PBEsol against r²SCAN": {"on_each_member's_sign": {"agree": 13, "disagree": 0}, "on_each_pair's_order": {"agree": 68, "disagree": 0, "too_close_to_tell": 10}, "mean_difference": 2.65, "mean_absolute_difference_as_percent_of_the_mean_size": 4.3, "mean_absolute_difference_in_changes_between_members_as_percent_of_their_mean_size": 10.4}}}, {"quantity": "the guest's mean stiffness against being moved alone, as a change in per cent from that of the atom that it replaces", "methods_and_checks": ["Each value is from VASP's force constants in that method, our T-matrix for one defect, and phono3py's Boltzmann equation, with our own sum over the three lowest branches. HSE06 and PBEsol take part of their force constants from r²SCAN, so the three aren't independent. Scattering by free carriers is left out, and for dopants that give them the measured added resistivity is typically four times r²SCAN's. For other impurities r²SCAN's is typically off by a factor of 1.6, either way. Both missed our pass mark of 1.5."], "members": [{"member": "H", "note": "It's rough in every method, for a reason that its own record gives. It's at 2a (0, 0, 0.1874). In r²SCAN the guest has moved 1.0 Å off the site of the C that it replaces, so it isn't a plain substitution.", "r²SCAN": -76.0, "HSE06": -77.0, "PBEsol": -77.0}, {"member": "Li", "note": "It's at 2a (0, 0, 0.1874). In r²SCAN the guest has moved 1.5 Å off the site of the C that it replaces, so it isn't a plain substitution, and is more like an interstitial beside a vacancy.", "r²SCAN": -61.0, "HSE06": -63.0, "PBEsol": -61.0}, {"member": "B", "note": "It's at 2a (0, 0, 0.1874).", "r²SCAN": 7.0, "HSE06": 6.0, "PBEsol": 7.0}, {"member": "F", "note": "It's at 2b (0.3333, 0.6667, 0.4381). In r²SCAN the guest has moved 0.8 Å off the site of the C that it replaces, so it isn't a plain substitution.", "r²SCAN": -55.0, "HSE06": -56.0, "PBEsol": -61.0}, {"member": "Al", "note": "It's at 2b (0.3333, 0.6667, 0.4381).", "r²SCAN": -1.0, "HSE06": -5.0, "PBEsol": -8.0}, {"member": "Cl", "note": "It's at 2b (0.3333, 0.6667, 0.4381).", "r²SCAN": -58.0, "HSE06": -58.0, "PBEsol": -61.0}, {"member": "Ca", "note": "It's rough in r²SCAN, for a reason that its own record gives. It's at 2b (0.3333, 0.6667, 0.4381). In r²SCAN the guest has moved 0.9 Å off the site of the C that it replaces, so it isn't a plain substitution.", "r²SCAN": -44.0}, {"member": "Co", "note": "It's at 2a (0, 0, 0.1874). In r²SCAN the guest has moved 1.6 Å off the site of the C that it replaces, so it isn't a plain substitution, and is more like an interstitial beside a vacancy.", "r²SCAN": -11.0, "HSE06": -10.0, "PBEsol": -12.0}, {"member": "Zn", "note": "It's rough in every method, for a reason that its own record gives. It's at 2b (0.3333, 0.6667, 0.4381).", "r²SCAN": -14.0, "HSE06": -20.0, "PBEsol": -20.0}, {"member": "Ga", "note": "It's at 2b (0.3333, 0.6667, 0.4381).", "r²SCAN": 3.0, "HSE06": -1.0, "PBEsol": -3.0}, {"member": "Rh", "note": "It's at 2a (0, 0, 0.1874). In r²SCAN the guest has moved 0.6 Å off the site of the C that it replaces, so it isn't a plain substitution.", "r²SCAN": -9.0, "HSE06": -13.0, "PBEsol": -11.0}, {"member": "In", "note": "It's at 2b (0.3333, 0.6667, 0.4381).", "r²SCAN": 0.0, "HSE06": -3.0, "PBEsol": -7.0}, {"member": "La", "note": "It's at 2b (0.3333, 0.6667, 0.4381). In r²SCAN the guest has moved 0.7 Å off the site of the C that it replaces, so it isn't a plain substitution.", "r²SCAN": -38.0, "HSE06": -37.0, "PBEsol": -38.0}, {"member": "Ir", "note": "It's at 2a (0, 0, 0.1874). In r²SCAN the guest has moved 0.6 Å off the site of the C that it replaces, so it isn't a plain substitution.", "r²SCAN": 10.0, "HSE06": 6.0, "PBEsol": 8.0}], "agreement": {"margin": 2.0, "all methods": {"on_each_member's_sign": {"agree": 10, "disagree": 1, "too_close_to_tell": 2}, "on_each_pair's_order": {"agree": 71, "disagree": 0, "too_close_to_tell": 7}}, "HSE06 against r²SCAN": {"on_each_member's_sign": {"agree": 10, "disagree": 0, "too_close_to_tell": 3}, "on_each_pair's_order": {"agree": 73, "disagree": 0, "too_close_to_tell": 5}, "mean_difference": -2.15, "mean_absolute_difference_as_percent_of_the_mean_size": 9.3, "mean_absolute_difference_in_changes_between_members_as_percent_of_their_mean_size": 7.4}, "PBEsol against r²SCAN": {"on_each_member's_sign": {"agree": 10, "disagree": 1, "too_close_to_tell": 2}, "on_each_pair's_order": {"agree": 72, "disagree": 0, "too_close_to_tell": 6}, "mean_difference": -3.15, "mean_absolute_difference_as_percent_of_the_mean_size": 12.0, "mean_absolute_difference_in_changes_between_members_as_percent_of_their_mean_size": 9.4}}}]}